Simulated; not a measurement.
{"formula": "Ag3SbS4", "space_group": "I-42m", "property": "elastic stiffness", "method": {"name": "r²SCAN, from the stresses under strains of about 1% with the atoms relaxed, at 0 K", "program": "dft", "known_error": "In our tests of r²SCAN on semiconductors and insulators without moments, the bulk modulus was typically 6% from the measured one (167 crystals), and the shear modulus 4%, mostly too high (57)."}, "notes": ["The constants are the independent ones, in Voigt's notation, with x along a and y in the plane of a and b.", "The first three moduli are a polycrystal's, as Hill's means of Reuss's and Voigt's bounds, and they give the sound speeds and the Debye temperature. The hydrostatic bulk modulus is a single crystal's, in the limit of zero pressure. The minimum conductivity is Cahill's estimate of what vibrations alone would carry in the same solid fully disordered, at high temperature, and isn't the crystal's.", "An elastically stable crystal can still have unstable vibrations.", "The values leave out spin–orbit coupling.", "The remaining notes are on the crystal's structure and ground state.", "r²SCAN puts Cu's and Ag's filled d levels too high, so such a compound's gap is typically 0.6 to 1.1 eV too narrow, and can close."], "values": {"bulk_modulus_GPa": 53.8, "shear_modulus_GPa": 11.7, "young_modulus_GPa": 32.8, "poisson_ratio": 0.4, "elastically_stable": true, "elastic_constants_GPa": {"C11": 62.5, "C12": 49.5, "C13": 49.1, "C33": 63.8, "C44": 15.9, "C66": 18.8}, "density_g_per_cm3": 4.91, "hydrostatic_bulk_modulus_GPa": 53.8, "bulk_modulus_bounds_GPa": [53.8, 53.8], "shear_modulus_bounds_GPa": [10.6, 12.9], "universal_anisotropy_index": 1.1, "bulk_over_shear_modulus": 4.58, "young_moduli_along_x_y_z_GPa": [19.2, 19.2, 20.7], "linear_compressibilities_along_x_y_z_per_TPa": [6.33, 6.33, 5.94], "longitudinal_sound_speed_km_per_s": 3.76, "transverse_sound_speed_km_per_s": 1.55, "mean_sound_speed_km_per_s": 1.75, "debye_temperature_K": 180, "minimum_lattice_thermal_conductivity_W_per_m_K": 0.46}, "structure": {"cell": {"a": 5.813, "c": 11.484}, "sites": [["Ag", "2a", 0, 0, 0], ["Ag", "4d", 0, 0.5, 0.25], ["Sb", "2b", 0, 0, 0.5], ["S", "8i", 0.2356, 0.2356, 0.3796]], "relaxed_in": "r²SCAN", "starting_structure": "a calculated one from the Open Quantum Materials Database"}, "ground_state": {"method": "r²SCAN", "program": "dft", "energy_above_hull_meV_per_atom": 14, "magnetic_order": "none"}, "run_times": {"this_property": ["r²SCAN relaxation in a fixed cell for the elastic constants, 4 runs (8 atoms, 12×12×12 k-mesh): from 1.7 min (5 steps) to 3.5 min (6 steps) on 16 vCPUs (AMD EPYC), summing to 10 min."]}}